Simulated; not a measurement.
{"formula": "LiCuPu2S5", "space_group": "Cmc2_1", "property": "Bader charges", "method": {"name": "r²SCAN, with Bader's analysis of the density", "program": "our DFT code", "known_error": "In our tests on over 100 crystals, our DFT code's and VASP's mean charges of an element differed by 0.01 e in the median, and by about 0.3 e at most, in perchlorates, where our DFT code's match a calculation with all the electrons."}, "notes": ["Sites are numbered by element in the order of the structure's list, and are given only where an element's atoms differ by 0.05 e or more.", "A Bader charge is not an oxidation state: in a salt it's usually smaller, and in an alloy it also counts how the atoms share the space.", "Our own script averages the atoms' charges, and gives any maximum of the density on a bond between two like atoms of a non-metal or metalloid to those atoms.", "Electrons between the atoms, as in an electride, count as an atom's unless the density has a maximum there.", "The values leave out spin–orbit coupling.", "The remaining notes are on the crystal's structure and ground state.", "A partly filled 5f shell has several states in r²SCAN, and a calculation can end in one that is up to 0.1 eV per atom above the lowest, with another gap and another ranking of the magnetic orders.", "r²SCAN puts the filled 5f levels of plutonium too high and the empty ones too low, which can close a gap.", "r²SCAN can give a metal moments that are too large, or that the real one lacks, and can choose the wrong order."], "caution": "The crystal's structure or ground state is in some doubt; see the notes after the results.", "values": {"mean_charges_e": {"Li": 0.89, "Cu": 0.63, "Pu": 1.89, "S": -1.06}, "charges_of_unlike_sites_e": {"S1": -0.92, "S2": -1.09, "S3": -1.1, "S4": -1.22, "S5": -0.98}, "mean_basin_volumes_Å3": {"Li": 3.4, "Cu": 11.7, "Pu": 18.8, "S": 23.2}}, "structure": {"cell": {"a": 3.889, "b": 16.266, "c": 10.65}, "sites": [["Li", "4a", 0, 0.2117, 0], ["Cu", "4a", 0, 0.4084, 0.4842], ["Pu", "4a", 0, 0.1265, 0.6837], ["Pu", "4a", 0, 0.1117, 0.3043], ["S", "4a", 0, 0.0324, 0.0651], ["S", "4a", 0, 0.3107, 0.654], ["S", "4a", 0, 0.2977, 0.3379], ["S", "4a", 0, 0.3576, 0.9987], ["S", "4a", 0, 0.4829, 0.2965]], "relaxed_in": "r²SCAN", "starting_structure": "a calculated one from the Alexandria database"}, "ground_state": {"method": "r²SCAN", "program": "our DFT code", "energy_above_hull_meV_per_atom": 39, "magnetic_order": "antiferromagnetic"}, "notes_on_the_results": {"notes": ["The remaining notes are on the crystal's structure and ground state.", "The crystal's relaxation moved far from the starting structure.", "The ground state's moments on plutonium are the spins alone, without the orbital moments that spin–orbit coupling brings. The real moments on plutonium, and their order, may be quite different, or they may vanish."]}, "run_times": {"this_property": ["Our DFT code, r²SCAN single point with Bader charges (36 atoms, 160 k-points, spin-polarised): 7.0 min on 16 vCPUs (Intel Xeon)."]}}